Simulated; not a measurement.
{"property": "capture of carriers at a defect's level", "host": "β-Ga₂O₃", "formula": "Ga2O3", "space_group": "C2/m", "defect": "Be on a site of Ga next to Ti on a site of Ga", "symbol": "Be_Ga–Ti_Ga", "level": "(+2/+1)", "lies_on": "site 1 of Ga's 2 kinds (4 O at a mean 1.84 Å in the crystal) and site 2 of Ga's 2 kinds (6 O at a mean 2.00 Å in the crystal)", "series": ["Capture at the levels of Be_Ga–Ti_Ga in β-Ga₂O₃", "Capture at the (+2/+1) level of Be_Ga in β-Ga₂O₃, alone and with a neighbouring defect", "Capture at the (+2/+1) level of Ti_Ga in β-Ga₂O₃, alone and with a neighbouring defect"], "method": "Every value is calculated by DFT, and not measured, in our plane-wave PAW DFT code. Each is under its method's name: the screened hybrid HSE06; DD-r²SCAN, which is r²SCAN with a share of 1/ε∞ = 0.265 of unscreened exact exchange; the middle-range hybrid HISS; or plain r²SCAN, whose gap is too narrow. The cell has 170 sites, on r²SCAN's lattice, with one mean-value k-point and smooth cutoffs centred on 510 eV (HSE06 and HISS) and 540 eV (DD-r²SCAN and r²SCAN). Each charge's start came from a search of many sites, shapes and spins in r²SCAN and HSE06, on an earlier build. HSE06 relaxed those starts. To find two states that a downhill path joins, one charge's structure is then given the other charge and relaxed. Each method relaxed both states at those spins, and followed each along the line through the minima, with closed shells kept unpolarised. Lower electronic states were searched for at both minima's structures, and not at the other points. The points take a looser SCF tolerance than the default, which moved a test's energy by under 0.2 meV. Where the carrier leaves its orbital on the defect, the difference of the two curves is extended as a straight line. Levels have Kumagai and Oba's correction (Phys. Rev. B 89, 195205), and count from that method's own band edges. The ions beyond the cell are added, as a second vibration that a point charge displaces, to the relaxation energies, Huang–Rhys factors, light, barriers and cross-sections. Cross-sections follow Alkauskas, Yan and Van de Walle (Phys. Rev. B 90, 075202), on each method's anharmonic curves. All take HSE06's electron–phonon coupling with the bands within 26 meV of the edge, uncorrected for the cell's charge, and a point charge's Sommerfeld factor at HSE06's harmonic mean mass. That analysis is by our own code. There is no spin–orbit coupling, dispersion term, vibrational entropy or narrowing of the gap by vibrations.", "lab_check": {"result": "This kind missed most of the marks that were set before it was compared with measurements. Only its levels passed. The figures are HSE06's, mostly for Si, Ge and GaN, and no gate oxide or silicon nitride was checked.", "levels": "Passed in HSE06 and DD-r²SCAN, and missed in the other two. 55 of 57 were found, and missed by 0.13 eV on average (10% of the gap), and by up to 0.67. DD-r²SCAN's missed by 0.13, HISS's by 0.18 and r²SCAN's by 0.28. Differences within a host missed by 0.14 eV, which is 90% of their mean size, though those over 0.2 eV had the right sign in 93% of pairs. The only three in oxides (Ga₂O₃ and ZnO) were all about 0.4 eV too shallow (34 to 71% of their depth). HSE06's gaps of GaN and AlN are 8% too narrow, and the other hybrids' 5 to 16% too wide. Oxides' gaps may be further off.", "relaxation_energies": "Missed. 20 were too large by 0.17 eV on average (53% of the measured mean), as an offset and not a factor, and the other hybrids' were larger still. In GaN about 0.07 eV of that comes from how the measured ones are defined. Changes within a host were good to 28%, and those over 0.1 eV had the right sign in 96% of pairs. Ten phonon energies were 37% too low, largely as they leave out the ions beyond the cell.", "light": "Missed. All 16 energies were too low, by 0.45 eV on average (17%; DD-r²SCAN's missed by 12% and HISS's by 11%) and by up to 1.3 in ZnO, though changes over 0.2 eV within a host all had the right sign. Ten widths in GaN were within 11% on average, but their order was unreliable.", "cross_sections": "Missed badly. 30 of 44 got a value. The 16 that release under three times their relaxation energy were off by a median factor of 10, and by up to 10⁵. The other 14 were off by a median factor of about 6,000, and by up to 10¹⁰ or more, nearly all too low, as were all 7 at attractive centres.", "barriers": "Missed. The cross-sections' own had a value for only 11, which missed by 0.02 eV on average, or as much as their size. Of the 16 classical barriers on the curves, 8 were under 0.1 eV, and the rest were 0.12 to 2.3 eV. So a high barrier or a small cross-section here doesn't show that the real capture is slow."}, "known_error": "A random sample, of 69 levels of 25 defects, was repeated in HSE06 in a cell about twice as large, at one k-point. In gaps over 2 eV the levels moved by 0.3% of the gap on average, the relaxation energies by 1.5% of their mean and the barriers by 5% of theirs. In narrower gaps those were 1.3%, 7% and 27%, the last mostly in a few cases. Cross-sections typically moved under twofold, but at worst by over 10⁵ (in Ge). By the later, fuller set of those repeats, about one in nine distances between the minima, and one in seven Huang–Rhys factors, moved by 10% or more. Searching 26 crossings in all coordinates changed their barriers by about 20% of their mean, and lowered 5 by over 0.1 eV. In a small cell, VASP's HSE06 repeated 172 sums of the two relaxation energies to 0.3% of their mean in the wider gaps, and to 0.5% in the narrower. In one more it ended in another electronic state, and was 55% higher. A barrier that rests on an extended curve is rough. Searching 61 defects again, with three times the random moves, found a lower state at 7 of their 183 stable charges (4%).", "definitions": "Q is the mass-weighted distance along the straight line from the higher charge's minimum (x = 0) to the lower's (x = 1). A charge's relaxation energy is its energy at the other's structure above its own minimum. Its phonon energy is from the cell's curvature along Q about that minimum, and its Huang–Rhys factor counts the phonons in its relaxation. A barrier on the curves is the least classical energy at which the two states meet, with the carrier at its band's edge. Tunnelling or a crossing off the line can make a real activation energy far lower, and a repulsive centre's field adds to it. Marcus's is (released − λ)²/4λ, for the mean relaxation energy λ, where the two are within twofold. A capture is inverted if it releases more than the final charge's relaxation energy. Light's energies are vertical ones, between the level and that band's edge. They're given where they lie in the gap and both charges keep the carrier on the defect, and don't show that it glows. A width is at half height, for a Gaussian. It takes one vibration along the line for all those in the cell, and so is narrower than they would give wherever soft and stiff ones both take part. A cross-section is for direct capture by many phonons alone, into one final structure, and is the coefficient over √(3kT/m), with the density-of-states mass. It leaves out capture through excited or hydrogen-like states, other vibrations, Auger capture and light, so a real one can be far larger. The carrier is taken to be in its band, though many oxides trap holes by themselves. A host's atom between the sites, with an empty site beside it, has sometimes just swung aside by about 1 Å, with its bonds whole. A small v is a vacancy.", "notes_with_values_in_HSE06_unless_they_name_another_method": ["In this host HSE06 traps a hole with no defect, about 0.24 eV from its band's edge. So a defect binds one only by as much as its level is deeper than that.", "Some of these results are doubtful; see the notes after them."], "band_gap_eV": {"HSE06": 4.21, "DD-r²SCAN": 5.54, "HISS": 5.39, "r²SCAN": 3.02}, "level_above_valence_band_eV": {"HSE06": 0.31, "DD-r²SCAN": 1.06, "HISS": 0.87, "r²SCAN": -0.31}, "distance_between_the_minima_u½Å": {"HSE06": 2.51, "DD-r²SCAN": 2.73, "HISS": 2.81, "r²SCAN": 2.83}, "longest_move_of_an_atom_Å": {"HSE06": 0.25, "DD-r²SCAN": 0.2, "HISS": 0.21, "r²SCAN": 0.19}, "part_of_each_relaxation_energy_from_ions_beyond_the_cell_eV": 0.3, "states": [{"charge": 2, "net_spin_μB": 2, "structure_in_HSE06": "One Be lies on a 4-fold site of Ga, with 4 O at 1.58 to 1.78 Å. One Ti lies on a 6-fold site of Ga, with 6 O at 1.86 to 2.11 Å. Those two atoms are 3.19 Å apart.", "relaxation_is_a_rough_one_from_an_extended_curve_in": "HSE06 and r²SCAN", "relaxation_energy_eV": {"HSE06": 1.06, "DD-r²SCAN": 1.32, "HISS": 1.44, "r²SCAN": 0.73}, "phonon_energy_meV": {"HSE06": 35, "DD-r²SCAN": 35, "HISS": 35, "r²SCAN": 22}, "Huang_Rhys_factor": {"HSE06": 26.0, "DD-r²SCAN": 33.0, "HISS": 36.0, "r²SCAN": 23.0}}, {"charge": 1, "net_spin_μB": 1, "structure_in_HSE06": "One Be lies on a 4-fold site of Ga, with 4 O at 1.59 to 1.93 Å. One Ti lies on a 6-fold site of Ga, with 6 O at 1.87 to 2.10 Å. Those two atoms are 3.24 Å apart.", "relaxation_energy_eV": {"HSE06": 1.28, "DD-r²SCAN": 1.51, "HISS": 1.6, "r²SCAN": 0.81}, "phonon_energy_meV": {"HSE06": 39, "DD-r²SCAN": 40, "HISS": 40, "r²SCAN": 26}, "Huang_Rhys_factor": {"HSE06": 29.0, "DD-r²SCAN": 34.0, "HISS": 36.0, "r²SCAN": 23.0}}], "electron_capture": {"reaction": "Be_Ga–Ti_Ga(+2) + e⁻ → Be_Ga–Ti_Ga(+1)", "centre": "attractive", "energy_released_eV": {"HSE06": 3.9, "DD-r²SCAN": 4.48, "HISS": 4.52, "r²SCAN": 3.33}, "barrier_rests_on_an_extended_curve_in": "HSE06, DD-r²SCAN, HISS and r²SCAN", "barrier_on_the_curves_eV": {"HSE06": "1.4 to over 2.5, by where the extension begins", "r²SCAN": "over 2.5"}, "Marcus's_barrier_eV": {"HSE06": 1.58, "DD-r²SCAN": 1.67, "HISS": 1.49, "r²SCAN": 2.13}, "emitted_light_eV": {"HSE06": 2.62, "DD-r²SCAN": 2.98, "HISS": 2.92, "r²SCAN": 2.52}, "its_width_at_0_K_eV": {"HSE06": 0.52, "DD-r²SCAN": 0.58, "HISS": 0.61, "r²SCAN": 0.46}, "doubts_on_the_cross_section": "An attractive centre often captures much faster through its hydrogen-like states.", "direct_multiphonon_cross_section_at_300_K_cm²": {"DD-r²SCAN": "under 1e-24", "HISS": "under 1e-24", "r²SCAN": "under 1e-24"}, "in_HSE06": {"coupling_eV_per_u½Å": 0.0044, "coupling_taken_at": "Be_Ga–Ti_Ga(+2)", "Sommerfeld_factor_at_300_K": 15.0}}, "hole_capture": {"reaction": "Be_Ga–Ti_Ga(+1) + h⁺ → Be_Ga–Ti_Ga(+2)", "centre": "repulsive", "energy_released_eV": {"HSE06": 0.31, "DD-r²SCAN": 1.06, "HISS": 0.87, "r²SCAN": -0.31}, "barrier_rests_on_an_extended_curve_in": "DD-r²SCAN and r²SCAN", "barrier_on_the_curves_eV": {"DD-r²SCAN": 0.02, "HISS": 0.07}, "Marcus's_barrier_eV": {"HSE06": 0.16, "DD-r²SCAN": 0.02, "HISS": 0.07, "r²SCAN": 0.38}, "absorbed_light_that_frees_the_carrier_eV": {"HSE06": 1.59, "DD-r²SCAN": 2.56, "HISS": 2.47, "r²SCAN": 0.51}, "doubts_on_the_cross_section": "A point charge overstates the repulsion of so heavy or weakly screened a carrier.", "direct_multiphonon_cross_section_at_300_K_cm²": {"HSE06": 3.2e-23, "DD-r²SCAN": 7.9e-21, "HISS": 1.4e-21, "r²SCAN": "under 1e-24"}, "its_range_among_the_hybrids_in_decades": 2.4, "in_HSE06": {"coupling_eV_per_u½Å": 0.0064, "coupling_taken_at": "Be_Ga–Ti_Ga(+2)", "Sommerfeld_factor_at_300_K": 1.4e-05, "coefficient_at_300_K_cm³_per_s": 1.9e-16, "cross_section_cm²": {"150 K": "under 1e-24", "450 K": 6.3e-22}, "its_activation_energy_near_300_K_eV": 0.21}}, "agreement_between_methods": {"the_level_lies": {"in the gap's lower half": "HSE06, DD-r²SCAN and HISS", "outside the gap": "r²SCAN"}, "the_lower_barrier_on_the_curves_is": {"the hole's": "DD-r²SCAN, HISS and r²SCAN"}, "the_electron's_capture_is": {"inverted": "HSE06, DD-r²SCAN, HISS and r²SCAN"}, "the_hole's_capture_is": {"not inverted": "HSE06, DD-r²SCAN, HISS and r²SCAN"}, "range_of_λ_among_the_hybrids_as_percent_of_its_mean": 25}, "atoms_in_HSE06": {"orbital_that_takes_the_carrier": "By Löwdin's projections at x = 0.5 and one k-point, which can make like atoms differ, it has 56% on O3 (mostly p), 18% on O10 (mostly p) and 5% on O4 (mostly p), and 4% on the half of the atoms that is furthest from the defect.", "bonds_and_near_distances_that_change_most_Å_from_+2_to_+1": ["O3–O10 2.41 → 2.80", "O3–Ga2 2.138 → 1.945", "O4–Be1 1.781 → 1.927", "O3–Be1 1.717 → 1.591", "Ga2–O11 1.956 → 2.055", "Ga1–O3 1.929 → 1.832", "O4–Ga3 2.187 → 2.097"], "columns": "atom | place at x = 0, in Å from the defect's middle | move to x = 1, in Å | moments at x = 0 and 1, in μB | Bader charges likewise", "nearest_atoms": ["Be1 | 1.58 0.04 -0.16 | 0.10 -0.09 0.03 | 0.02 0.01 | 1.76 1.76", "Ti1 | -1.58 -0.04 0.16 | 0.04 -0.01 0.00 | 0.00 0.00 | 2.46 2.46", "O4 | 1.24 -0.07 -1.91 | -0.02 0.02 -0.10 | 0.87 0.86 | -0.83 -0.81", "O5 | -1.32 1.42 -0.95 | 0.01 0.00 0.00 | 0.01 0.01 | -1.27 -1.28", "O6 | -1.32 -1.52 -0.95 | 0.01 0.00 -0.01 | 0.01 0.01 | -1.28 -1.28", "O7 | -3.52 -0.05 -0.10 | 0.02 0.00 0.00 | 0.00 0.00 | -1.31 -1.31", "O9 | -1.81 -1.53 1.63 | 0.02 0.00 -0.01 | 0.00 0.00 | -1.35 -1.35", "O10 | 2.05 -1.57 2.41 | -0.04 -0.01 0.24 | 0.20 0.00 | -1.22 -1.34", "Ga1 | 1.53 -3.06 -0.39 | 0.07 0.10 0.01 | 0.01 0.00 | 1.98 1.98", "Ga2 | 4.58 -1.55 0.27 | -0.15 0.02 -0.04 | 0.00 0.00 | 2.04 2.05", "Ga3 | 1.50 1.54 -3.37 | 0.00 -0.02 0.01 | 0.01 0.01 | 2.05 2.05", "O11 | 6.42 -1.57 0.92 | -0.06 0.00 0.00 | 0.00 0.00 | -1.35 -1.34"]}, "curves_in_HSE06": {"columns": "x | Q in u½Å | the cell's energy in eV above its own minimum, of Be_Ga–Ti_Ga(+2) | of Be_Ga–Ti_Ga(+1). Brackets mark a point that the curve leaves out, as one charge's electrons are changing their state there or before it, and a dash one that wasn't obtained.", "points": ["-1.54 | -3.85 | 2.628 | –", "-1.16 | -2.91 | 1.421 | –", "-0.78 | -1.96 | 0.616 | (2.335)", "-0.40 | -1.00 | 0.154 | (1.620)", "0.00 | 0.00 | 0.000 | 0.986", "0.25 | 0.63 | 0.056 | 0.592", "0.50 | 1.25 | 0.214 | 0.272", "0.75 | 1.88 | 0.447 | 0.069", "1.00 | 2.51 | (0.653) | 0.000", "1.36 | 3.40 | (0.809) | 0.147", "1.72 | 4.31 | – | 0.609", "2.08 | 5.21 | – | 1.412", "2.45 | 6.13 | – | 2.615"]}, "host_crystal": {"primitive_cell_Å": ["0.0000 3.0398 0.0000", "-1.3888 0.0000 5.6410", "6.1283 -1.5199 0.0022"], "supercell_matrix": [[-2, -2, -1], [-4, 1, 0], [1, -1, -2]], "nearest_image_Å": 12.6, "means_over_directions_in_r²SCAN": {"optical_permittivity": 3.78, "static_permittivity": 11.0, "mean_longitudinal_optical_phonon_meV": 80}, "masses_of_one_band_and_valley_in_HSE06": {"electron": {"density_of_states": 0.27, "harmonic_mean": 0.27}, "hole": {"density_of_states": 3.7, "harmonic_mean": 3.6}}}, "notes_on_the_results": {"notes_with_values_in_HSE06_unless_they_name_another_method": ["The search for starts, in HSE06 or r²SCAN, met a state well under its own lowest Be_Ga–Ti_Ga(+2), at this charge or another, in which the host had rearranged further or another defect had formed. That state wasn't taken as a start.", "In the search for starts this pair at +2 lay above its separated parts at every Fermi level, so there it isn't bound, and would last only while they can't move.", "In HSE06 the range of the electron's barrier includes an extension from a point at which two orbitals seem to mix, which tends to be too high.", "In DD-r²SCAN the curves leave out one or more points at or between the minima, from where the energy or slope breaks from their trend, so barriers beyond that are less sure.", "In r²SCAN the level lies outside the gap, so one of the two charges would give up its carrier to a band."]}, "run_times": ["HSE06 relaxation and search for lower electronic states in our DFT code, 3 runs (170 atoms): 32 to 44 s each on one H100.", "HSE06 in our DFT code: both charges' relaxations, the points of both curves, and the searches for lower electronic states (170 atoms): 336 s on one H100.", "HSE06 relaxation of the perfect supercell, and band edges in the primitive cell, in our DFT code (170 atoms): 19 s on one H200.", "HSE06 electron–phonon couplings with the band edges in our DFT code (170 atoms): 125 s on one H100.", "DD-r²SCAN in our DFT code: both charges' relaxations, the points of both curves, and the searches for lower electronic states (170 atoms): 379 s on one H100.", "DD-r²SCAN relaxation of the perfect supercell, and band edges in the primitive cell, in our DFT code (170 atoms): 17 s on one H200.", "HISS in our DFT code: both charges' relaxations, the points of both curves, and the searches for lower electronic states (170 atoms): 376 s on one H100.", "HISS relaxation of the perfect supercell, and band edges in the primitive cell, in our DFT code (170 atoms): 51 s on one H200.", "r²SCAN in our DFT code: both charges' relaxations, the points of both curves, and the searches for lower electronic states (170 atoms): 1,246 s on 32 vCPUs (Intel Xeon 6975P-C).", "r²SCAN relaxation of the perfect supercell, and band edges in the primitive cell, in our DFT code (170 atoms): 20 s on 32 vCPUs (AMD EPYC)."]}